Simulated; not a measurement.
{"film": "amorphous In–Zn oxide (In:Zn = 2:1)", "defect": "none", "method": "Plane-wave PAW DFT in VASP 6.6.1, with the potentials In_d, Ga_d_GW, Zn, O and H, at 450 eV, in a periodic amorphous cell of about 72 metal atoms, made self-consistent at the one k-point (¼, ¼, ¼). Each run begins with a rough one in PBEsol, which in a charged cell gives a BRMIX warning, as it starts from neutral atoms. Every run is a single point at a structure that r²SCAN relaxed in our DFT code, in a cell that a learned potential had quenched. r²SCAN and LAK are meta-GGAs, and HSE06 is a screened hybrid. A shift is a core electron's binding energy, as XPS sees it, less its element's mean in the perfect cell. An initial-state shift has no hole, and is that of the depth of r²SCAN's 1s level, for the metals too. A shift with the hole comes from the cost in total energy of taking an electron from one atom's O 1s, In 3d, Ga 2p or Zn 2p shell and out of the cell, while the valence electrons relax, without spin, and the atoms and the other core electrons are held. That cost less the 1s level's depth is set against its mean over eight O, or two atoms of that metal, drawn at random from the perfect cell, and the difference is added to the initial-state shift. So a cell's drawn atoms of one element have the same mean shift in every method, and the methods' agreement on the metals is partly by construction. The crystals were relaxed in r²SCAN in VASP, and then run likewise. In, Ga and Zn count as bonded to O within 2.65, 2.35 and 2.5 Å, and to H within 2.45, 2.2 and 2.25, and H to O within 1.3.", "film's_making": "The film is modelled by 8 cubic, periodic and stoichiometric cells of 168 atoms, with no surface and no hydrogen of their own. A learned potential cooled each from a melt, at 30 K/ps from 1,900 to 700 K, at no pressure. Most compositions were cooled more slowly, but those like this one then tend to crystallise. r²SCAN relaxed the cells to zero pressure, though a cube keeps a shear stress of about 1 GPa, and aged them: it put a vacancy (neutral, and +2) or a proton at each O, or a hydride beside each metal atom, relaxed, undid that and relaxed again, and kept any form that was over 0.04 eV lower with no O–O or metal–metal bond. A wider search can still find lower ones. A sputtered or ALD film isn't made so, and its structure may differ.", "known_errors": "An initial-state shift can have the wrong sign beside a defect: in our first 450 or so defects, r²SCAN's hole added 0.4 to 1.0 eV at a hydroxyl, and took 0.3 to 1.0 eV from a metal with trapped electrons, 0.2 ± 0.1 from a hydride's metal and 0.1 ± 0.2 from an O beside a vacancy. Beside a charged defect that was alone, with no free carriers, the shifts would be roughly 0.2 eV higher for each positive charge and lower for each negative one, which can be 100% of them, and that isn't added. The few drawn atoms leave the zero of the shifts with a hole unsure by about 0.04 eV, or 8% of a shift of 0.5 eV. In five defects' cells, a cutoff of 600 eV or four k-points moved r²SCAN's shifts by at most 0.01 eV, or 2% of their mean size. Between gases, such shifts were within about 5% of those of PySCF with all electrons, though each metal had only two or three gases. No larger cell was tried, and no second code has repeated a film.", "lab_check": "Against hydroxyls' measured O 1s shifts in eight crystalline hydroxides and oxyhydroxides, r²SCAN's were 14% (0.16 eV) off on average, mostly too small, which passes our bar of 25%. LAK's and HSE06's were 12% off. In amorphous InGaZnO₄, ZnGa₂O₄ and ZnAl₂O₄, seven separations of O 1s from a metal's line, less the same in that metal's own oxide, were 92% (0.23 eV) off in r²SCAN, which misses that bar, though the sources themselves scatter by 0.1 to 0.3 eV. The shifts of metal–metal bonds in GaSe and InSe had the right sign and were 33% too small, but are too few for a test. No shift at a vacancy or a hydride was checked.", "series": "XPS shifts: perfect cells of amorphous In–Zn oxide (In:Zn = 2:1)", "cell": {"name": "cell 3", "atoms": "In48 Zn24 O96", "side_Å": 13.03, "film's_density_g/cm³": 6.48}, "atoms": [{"line": "In 3d of atom 41", "neighbours": "O at 2.07, 2.10, 2.12, 2.20, 2.21 and 2.44 Å; nearest metal Zn at 3.08 Å", "initial-state_shift_in_r²SCAN_eV": -0.44, "shift_with_the_hole_eV": {"r²SCAN": -0.41, "LAK": -0.43, "HSE06": -0.41}}, {"line": "In 3d of atom 43", "neighbours": "O at 2.07, 2.16, 2.18, 2.20, 2.27 and 2.45 Å; nearest metal In at 3.12 Å", "initial-state_shift_in_r²SCAN_eV": -0.3, "shift_with_the_hole_eV": {"r²SCAN": -0.34, "LAK": -0.32, "HSE06": -0.34}}, {"line": "Zn 2p of atom 55", "neighbours": "O at 1.89, 1.89, 1.91 and 2.47 Å; nearest metal Zn at 3.02 Å", "initial-state_shift_in_r²SCAN_eV": 0.62, "shift_with_the_hole_eV": {"r²SCAN": 0.52, "LAK": 0.53, "HSE06": 0.54}}, {"line": "Zn 2p of atom 59", "neighbours": "O at 1.92, 1.94, 2.00 and 2.07 Å; nearest metal Zn at 2.95 Å", "initial-state_shift_in_r²SCAN_eV": 0.05, "shift_with_the_hole_eV": {"r²SCAN": 0.14, "LAK": 0.13, "HSE06": 0.13}}, {"line": "O 1s of atom 79", "neighbours_(and_how_many_O_each_metal_has)": "In at 2.07 Å (4 O), In at 2.15 Å (6 O), In at 2.24 Å (6 O), In at 2.30 Å (6 O)", "initial-state_shift_in_r²SCAN_eV": 0.3, "shift_with_the_hole_eV": {"r²SCAN": 0.27, "LAK": 0.29, "HSE06": 0.3}}, {"line": "O 1s of atom 80", "neighbours_(and_how_many_O_each_metal_has)": "Zn at 1.92 Å (4 O), Zn at 1.93 Å (4 O), Zn at 1.95 Å (4 O), Zn at 1.99 Å (4 O)", "initial-state_shift_in_r²SCAN_eV": 0.42, "shift_with_the_hole_eV": {"r²SCAN": 0.65, "LAK": 0.62, "HSE06": 0.62}}, {"line": "O 1s of atom 88", "neighbours_(and_how_many_O_each_metal_has)": "In at 2.07 Å (5 O), In at 2.13 Å (5 O), In at 2.15 Å (6 O)", "initial-state_shift_in_r²SCAN_eV": -0.25, "shift_with_the_hole_eV": {"r²SCAN": -0.25, "LAK": -0.22, "HSE06": -0.25}}, {"line": "O 1s of atom 105", "neighbours_(and_how_many_O_each_metal_has)": "In at 2.08 Å (5 O), In at 2.23 Å (6 O), In at 2.24 Å (5 O), In at 2.28 Å (6 O)", "initial-state_shift_in_r²SCAN_eV": 0.09, "shift_with_the_hole_eV": {"r²SCAN": 0.0, "LAK": 0.0, "HSE06": 0.02}}, {"line": "O 1s of atom 122", "neighbours_(and_how_many_O_each_metal_has)": "Zn at 2.05 Å (5 O), In at 2.13 Å (6 O), In at 2.15 Å (6 O), In at 2.17 Å (6 O)", "initial-state_shift_in_r²SCAN_eV": -0.05, "shift_with_the_hole_eV": {"r²SCAN": -0.03, "LAK": -0.04, "HSE06": -0.04}}, {"line": "O 1s of atom 142", "neighbours_(and_how_many_O_each_metal_has)": "Zn at 1.95 Å (4 O), In at 2.10 Å (5 O), In at 2.16 Å (6 O), In at 2.28 Å (6 O)", "initial-state_shift_in_r²SCAN_eV": 0.31, "shift_with_the_hole_eV": {"r²SCAN": 0.33, "LAK": 0.33, "HSE06": 0.33}}, {"line": "O 1s of atom 158", "neighbours_(and_how_many_O_each_metal_has)": "Zn at 2.07 Å (4 O), In at 2.14 Å (6 O), In at 2.18 Å (5 O), In at 2.25 Å (5 O)", "initial-state_shift_in_r²SCAN_eV": 0.49, "shift_with_the_hole_eV": {"r²SCAN": 0.35, "LAK": 0.36, "HSE06": 0.38}}, {"line": "O 1s of atom 166", "neighbours_(and_how_many_O_each_metal_has)": "Zn at 1.94 Å (4 O), In at 2.09 Å (6 O), In at 2.27 Å (6 O), In at 2.30 Å (6 O)", "initial-state_shift_in_r²SCAN_eV": -0.08, "shift_with_the_hole_eV": {"r²SCAN": -0.09, "LAK": -0.1, "HSE06": -0.12}}], "initial-state_shifts_of_all_its_atoms_in_r²SCAN_eV": {"In": {"atoms": 48, "standard_deviation": 0.3, "least": -0.78, "most": 0.48, "mean_by_neighbours,_where_three_or_more_have_them": {"the 23 with 5 O": 0.09, "the 24 with 6 O": -0.1}}, "Zn": {"atoms": 24, "standard_deviation": 0.32, "least": -0.47, "most": 0.62, "mean_by_neighbours,_where_three_or_more_have_them": {"the 19 with 4 O": 0.02, "the 4 with 5 O": -0.27}}, "O": {"atoms": 96, "standard_deviation": 0.34, "least": -0.97, "most": 0.76, "mean_by_neighbours,_where_three_or_more_have_them": {"the 9 with In2Zn": -0.21, "the 14 with In2Zn2": 0.15, "the 11 with In3": -0.39, "the 32 with In3Zn": 0.1, "the 20 with In4": 0.06, "the 3 with InZn2": -0.29, "the 3 with InZn3": 0.31, "the 3 with Zn4": 0.0}}}, "mean_binding_energy_of_O_1s_less_a_metal_line's,_less_the_same_in_its_crystalline_oxide_eV": {"In 3d, against In₂O₃": {"r²SCAN": -0.14, "LAK": -0.13, "HSE06": -0.13}, "Zn 2p, against ZnO": {"r²SCAN": -0.46, "LAK": -0.45, "HSE06": -0.43}}, "mean_seconds_for_one_hole_on_16_vCPUs,_with_the_last_two_starting_from_r²SCAN's_orbitals": {"the start in PBEsol": 269, "r²SCAN": 447, "LAK": 552, "HSE06": 2462}, "run_times": ["r²SCAN ground state, with core levels and field gradients, in VASP (168 atoms): 779 s on 16 vCPUs (Intel Xeon).", "single points with a core hole in r²SCAN, then LAK, then HSE06, in VASP, 12 runs (168 atoms): 3,179 to 4,672 s each on 16 vCPUs (AMD EPYC, Intel Xeon).", "LAK ground state, with core levels and field gradients, in VASP (168 atoms): 573 s on 16 vCPUs (AMD EPYC).", "HSE06 ground state, with core levels and field gradients, in VASP (168 atoms): 2,694 s on 16 vCPUs (AMD EPYC)."]}